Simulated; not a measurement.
{"formula": "Na3NpS4", "space_group": "P2/c", "property": "Mössbauer parameters", "of": {"nucleus": "237Np"}, "method": {"name": "r²SCAN", "program": "dft", "known_error": "In our tests its isomer shifts missed 6 measured ones by 6 mm/s on average, of a range of 92."}, "notes": ["The parameters are for atoms at rest. They are calculated with harder PAW data than usual. Velocities are for the γ ray of 59.54 keV. The coupling is eQVzz, for the ground level's tabulated quadrupole moment Q of +3886 mb (Stone, IAEA, INDC(NDS)-0833, 2021).", "The isomer shift is against NpAl₂, from the density at the nucleus by a straight line that is fitted to the measured shifts of 6 sites. So few sites, of which only one is in a metal, make the known error itself unsure. The one of Np(VI) was missed by 16 mm/s when it was left out of the fit. We haven't compared this nucleus's calculated couplings with measured ones.", "Spin–orbit coupling is left out, which can move the gradients at and beside Np. In our tests it moved some heavy elements' by next to nothing, and Bi's in Bi₂Se₃ by over half.", "The gradients are those of the magnetic state, whose order, uneven filling of the orbitals or slight distortion can give a site a gradient or an asymmetry that the structure's symmetry forbids.", "The remaining notes are on the crystal's structure and ground state.", "A partly filled 5f shell has several states in r²SCAN, and a calculation can end in one that is up to 0.1 eV per atom above the lowest, with another gap and another ranking of the magnetic orders.", "The ground state's moments on neptunium are the spins alone, without the orbital moments that spin–orbit coupling brings. The real moments on neptunium, and their order, may be quite different, or they may vanish.", "r²SCAN puts the filled 5f levels of neptunium too high and the empty ones too low, so the real gap may be much wider than r²SCAN's.", "With spin–orbit coupling a gap in r²SCAN is usually too narrow, so it needn't be nearer the real one than the gap without.", "r²SCAN can choose the wrong magnetic order, or give one to a crystal that really has none."], "caution": "The crystal's structure or ground state is in some doubt; see the notes after the results.", "values": {"sites": {"Np": {"isomer_shift_mm_per_s": -21, "quadrupole_coupling_mm_per_s": null}}}, "structure": {"cell": {"a": 6.975, "b": 8.046, "c": 6.875, "beta": 110.12}, "sites": [["Na", "2e", 0, 0.1112, 0.25], ["Na", "2e", 0, 0.6288, 0.25], ["Na", "2f", 0.5, 0.8805, 0.25], ["Np", "2f", 0.5, 0.3664, 0.25], ["S", "4g", 0.2622, 0.1471, 0.0248], ["S", "4g", 0.2831, 0.3931, 0.4986]], "relaxed_in": "r²SCAN", "starting_structure": "a calculated one from the Alexandria database"}, "ground_state": {"method": "r²SCAN", "program": "dft", "energy_above_hull_meV_per_atom": 34, "magnetic_order": "antiferromagnetic"}, "notes_on_the_results": {"notes": ["At Np the calculation gives a quadrupole coupling eQVzz of −6.89 mm/s, from Vzz = −3.52 towards a neighbouring S and η = 0.23, with Vzz in 10²¹ V/m².", "No quadrupole coupling is given as a value, since the f shell may be partly filled, and this calculation can't be relied on for which of its orbitals are filled.", "No hyperfine field is given, since at Np it usually comes mostly from the 5f electrons' orbital moment, which needs spin–orbit coupling.", "The remaining notes are on the crystal's structure and ground state.", "The ground state's band edges weren't searched for again with spin–orbit coupling, so its gap with that may be too wide."]}, "run_times": {"this_property": ["r²SCAN single point with electric field gradients (32 atoms, 60 k-points, spin-polarised, 800 eV cutoff): 5.2 min on 16 vCPUs (Intel Xeon)."]}}